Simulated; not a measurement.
{"formula": "Sr3Ga2Sn4", "space_group": "C2/m", "property": "orbital make-up of the electronic states", "method": {"name": "r²SCAN, with Löwdin's projections of the states", "program": "our DFT code", "known_error": "In our tests on 61 crystals, our DFT code and VASP agreed within 0.05 eV on a centre and 1 point on a share nine times in ten, but another choice of orbitals often changes a share by 10 to 60% of itself, and typically moves a centre by 0.1 eV, or by 0.3 for an early metal's d and 0.7 for a metal's p."}, "notes": ["Our DFT code projects the states on free atoms' orbitals, made orthogonal by Löwdin's method, and our own script averages over energy, so counts and shares are approximate.", "A shell's centre is the mean energy of the middle 80% of its filled states, over all its element's atoms, and its marks are the means around their 10% and 90% points. Its count includes its share of the bonds, so a formally empty shell has one too.", "Energies are from the Fermi level, and states are counted down to −17 eV. A shell may have gaps between its marks, so its centre is a mean and needn't be a level. Weight in a distant band can pull a mark far out, and the centre too.", "Densities of states are of both spins, and are converged to about 5%, except beside narrow peaks and in dips. Those at the Fermi level are averaged over about 0.1 eV, so beside a steep edge they take in its tail.", "The rest of the states lies in shells that aren't named, such as most elements' outer s, or in no orbital, as between the atoms. Most metals' empty p shells aren't projected on, so their neighbours' counts and shares take in part of that weight.", "The empty d shell of Sr is projected on for the shares, and not for the counts.", "The d shell of Sr is wide enough to take in part of the neighbours' states, so its weight at the Fermi level can be too high.", "These states are calculated without spin–orbit coupling, which would split Sn 5p."], "values": {"filled_shells": {"Ga 4s": {"electrons_per_atom": 1.3, "centre_eV": -6.5, "lower_mark_eV": -9.6, "upper_mark_eV": -2.4}, "Ga 4p": {"electrons_per_atom": 2.2, "centre_eV": -3.5, "lower_mark_eV": -8.2, "upper_mark_eV": -1.0}, "Sn 5s": {"electrons_per_atom": 1.5, "centre_eV": -7.39, "lower_mark_eV": -9.5, "upper_mark_eV": -3.4}, "Sn 5p": {"electrons_per_atom": 3.2, "centre_eV": -2.37, "lower_mark_eV": -6.0, "upper_mark_eV": -0.7}}, "states_at_the_fermi_level_per_eV_per_atom": 0.12, "mean_states_per_eV_per_atom_in_ranges_from_the_fermi_level": {"−1.5 to 0 eV": 0.44, "−0.3 to 0 eV": 0.16, "0 to 0.3 eV": 0.19, "0 to 1.5 eV": 0.42}, "shares_at_the_fermi_level_percent": {"Sn 5p": 44, "Sr 4d": 25, "Ga 4p": 13, "Ga 4s": 8, "Sn 5s": 5, "the rest": 5}, "states_at_the_fermi_level_per_eV_per_atom_of_its_element": {"Sr 4d": 0.085, "Ga 4s": 0.04, "Ga 4p": 0.069, "Sn 5s": 0.014, "Sn 5p": 0.11}}, "structure": {"cell": {"a": 12.948, "b": 4.542, "c": 9.547, "beta": 108.19}, "sites": [["Sr", "2a", 0, 0, 0], ["Sr", "4i", 0.3811, 0, 0.3155], ["Ga", "4i", 0.2919, 0, 0.6491], ["Sn", "4i", 0.1006, 0, 0.3872], ["Sn", "4i", 0.2967, 0, 0.9444]], "relaxed_in": "r²SCAN", "starting_structure": "a calculated one from the Alexandria database"}, "ground_state": {"method": "r²SCAN", "program": "our DFT code", "energy_above_hull_meV_per_atom": 45, "magnetic_order": "none"}, "notes_on_the_results": {"notes": ["Within 1.5 eV of the Fermi level the density of states, per eV and atom and averaged over about 0.1 eV, is highest (0.62) at −1.00 eV. Within 1.5 eV of the Fermi level it is lowest (0.100) at +0.05 eV."]}, "run_times": {"this_property": ["Our DFT code, r²SCAN single point with density of states, 2 runs (9 atoms, 256 k-points, 2,048-point k-mesh for the density of states): 49 to 67 s each on 16 vCPUs (AMD EPYC).", "Of these, the runs added for the analysis of the shells (methods run: r²SCAN) used 13 vCPU-minutes.", "Of these, the runs added for the analysis of the Fermi level (methods run: r²SCAN) used 18 vCPU-minutes.", "A calculation may also rest on runs that weren't added for it."]}}